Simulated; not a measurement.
{"formula": "MgTiN2", "space_group": "R-3m", "property": "infrared spectrum", "method": {"name": "r²SCAN, from the harmonic vibrations at Γ and the Born charges", "program": "dft", "known_error": "In our tests of r²SCAN on 200 measured infrared and Raman lines of 41 crystals, half of the frequencies were within 1.6% and nine in ten within 7%, soft ones worst, but no intensity was compared with a measurement."}, "notes": ["By symmetry, the optical modes are A1g + Eg, seen in Raman spectra alone; and 2A2u + 2Eu, seen in infrared spectra alone.", "The lines are at their harmonic, transverse frequencies, and a negative one is imaginary. Stability away from Γ wasn't calculated. Intensities are areas, averaged over directions and for a mole of the formula as it's written. A relative one has the largest as 100, and is null where symmetry forbids the line. Brackets give the direction of the field that is absorbed. Only the main shares of the kinetic energy are given. A line with no motion named may still stretch bonds."], "caution": "Some of these results are doubtful; see the notes after them.", "values": {"infrared_active_lines": 4, "strongest_line_cm-1": null, "as_calculated_for_the_unstable_structure": {"strongest_line_cm-1": null, "its_intensity_km_per_mol": null, "total_intensity_km_per_mol": 9672, "highest_polar_longitudinal_frequency_cm-1": 710, "lines": [{"frequency_cm-1": -51, "symmetry": "Eu (⊥ c)", "relative_intensity": 100, "raman_active": false, "kinetic_energy": "Ti 52%, N 31%, Mg 17%", "motion": "stretches Ti–N"}, {"frequency_cm-1": 329, "symmetry": "Eu (⊥ c)", "relative_intensity": 72, "raman_active": false, "kinetic_energy": "Mg 59%, N 41%", "motion": "stretches Mg–N"}, {"frequency_cm-1": 380, "symmetry": "A2u (∥ c)", "relative_intensity": 34, "raman_active": false, "kinetic_energy": "Mg 50%, N 50%", "motion": "stretches Mg–N"}, {"frequency_cm-1": 487, "symmetry": "Eg", "relative_intensity": null, "raman_active": true, "kinetic_energy": "N 100%", "motion": "stretches Ti–N and Mg–N"}, {"frequency_cm-1": 519, "symmetry": "A2u (∥ c)", "relative_intensity": 5, "raman_active": false, "kinetic_energy": "Ti 52%, Mg 25%, N 22%"}, {"frequency_cm-1": 697, "symmetry": "A1g", "relative_intensity": null, "raman_active": true, "kinetic_energy": "N 100%"}]}}, "structure": {"cell": {"a": 3.01, "c": 14.938}, "sites": [["Mg", "3a", 0, 0, 0], ["Ti", "3b", 0, 0, 0.5], ["N", "6c", 0, 0, 0.2431]], "relaxed_in": "r²SCAN", "starting_structure": "a calculated one from the Materials Project"}, "ground_state": {"method": "r²SCAN", "program": "dft", "energy_above_hull_meV_per_atom": 0, "magnetic_order": "none"}, "notes_on_the_results": {"notes": ["The mode at 51i cm⁻¹ would give the strongest line if its frequency were real. No line or strength counts as a value, since the structure is unstable.", "The Born charges, as means over directions and each element's atoms, are 2.29 for Mg, 5.64 for Ti and −3.97 for N.", "An imaginary frequency means that in r²SCAN the crystal would distort along that vibration. Moving the atoms along the vibration at 51i cm⁻¹ would lower the space group to Cm or C2, or further, depending on how its components are combined.", "The remaining notes are on the crystal's structure and ground state.", "Learned potentials relaxed some other structures of this formula and put them higher, and DFT didn't calculate them, so one may still be lower.", "At its size, the gap in r²SCAN is typically 20 to 40% too narrow, by our tests, and can be under half the real one."]}, "run_times": {"this_property": ["r²SCAN DFPT Γ-point phonons, permittivity and Born charges with their ground state (4 atoms, 392 k-points, 392-point k-mesh for the field's response in a reduced basis): 94 s on 4 vCPUs (AMD EPYC)."]}}